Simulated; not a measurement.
{"formula": "C8H12NO5PS2", "space_group": "P2_1/m", "property": "band gap", "method": {"name": "HSE06, without phonons or spin–orbit coupling, but for the values that name the coupling", "program": "dft", "known_error": "In our tests on crystals of molecules or rare-gas atoms, HSE06's gap was 2 to 4.6 eV narrower than our G₀W₀'s and 3.8 narrower than one measured band gap, though 0.3 above one edge of absorption."}, "notes": ["Coordinates of k are in the reciprocal axes of the conventional cell."], "structure": {"cell": {"a": 6.434, "b": 8.425, "c": 11.624, "beta": 107.83}, "sites": [["C", "2e", 0.0933, 0.25, 0.2908], ["C", "2e", 0.2329, 0.25, 0.0905], ["C", "4f", 0.1241, 0.1059, 0.2405], ["C", "4f", 0.195, 0.106, 0.1392], ["C", "4f", 0.3321, 0.0494, 0.6517], ["H", "4f", 0.0941, -0.0041, 0.2808], ["H", "4f", 0.1718, 0.1047, 0.6323], ["H", "4f", 0.2221, -0.0049, 0.0987], ["H", "4f", 0.3297, 0.6487, 0.9235], ["H", "4f", 0.4501, 0.1128, 0.7241], ["H", "4f", 0.384, 0.0464, 0.571], ["P", "2e", 0.7807, 0.25, 0.39], ["O", "2e", 0.0343, 0.25, 0.3968], ["O", "4f", 0.2919, 0.102, 0.9071], ["O", "4f", 0.3259, 0.6095, 0.697], ["N", "2e", 0.6139, 0.25, 0.0292], ["S", "2e", 0.3489, 0.25, 0.9713], ["S", "2e", 0.7529, 0.25, 0.5496]], "relaxed_in": "r²SCAN+rVV10", "starting_structure": "a measured one from the Crystallography Open Database"}, "values": {"band_gap_eV": 5.27, "gap_type": "indirect, but nearly direct", "valence_top_at": "Γ", "conduction_bottom_at": "zone-boundary point k = (0.5, 0, 0)", "least_direct_gap_eV": 5.3, "least_direct_gap_at": "zone-boundary point k = (0.5, 0, 0)", "band_gap_with_spin_orbit_eV": 5.27}, "ground_state": {"method": "r²SCAN+rVV10", "program": "dft", "energy_above_hull_meV_per_atom": 250, "band_gap_eV": 4.38, "magnetic_order": "none"}, "notes_on_the_results": {"notes": ["Spin–orbit coupling doesn't change the gap in r²SCAN on this structure, and so is taken not to change HSE06's.", "The remaining notes are on the crystal's structure and ground state.", "Its volume ends 8% smaller than in the measured structure from which it began. The calculation leaves out thermal and zero-point expansion."]}, "run_times": {"this_property": ["HSE06 single point with band energies (58 atoms, 12 k-points, bands at 6 k-points): 31 s on 16 vCPUs (AMD EPYC).", "r²SCAN single point, 2 runs (58 atoms): 7 s (16 k-points) and 17 s (72 k-points) on 16 vCPUs (AMD EPYC).", "r²SCAN single point with band energies, 3 runs (58 atoms, 16 k-points): from 11 s (bands at 11 k-points) to 30 s (bands at 69 k-points) on 16 vCPUs (AMD EPYC), summing to 55 s.", "r²SCAN+SOC single point with band energies (58 atoms, 16 k-points, with a search for the band edges over many further k-points): 21 s on 16 vCPUs (AMD EPYC).", "Together these used 35 vCPU-minutes.", "Of these, the runs added for a study of the band edges with spin–orbit coupling (methods run: r²SCAN, r²SCAN+SOC) used 27 vCPU-minutes.", "A calculation may also rest on runs that weren't added for it."]}}